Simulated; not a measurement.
{"formula": "Rb3AgCu2F9", "space_group": "P-1", "property": "relaxed structure and formation energy", "method": {"name": "r²SCAN+U (U = 3 eV on Cu)", "program": "dft", "known_error": "On oxides, oxysalts and halides of mono- and divalent Cu in our tests, each left out of the fit of its elements' energies, it missed measured formation enthalpies by 0.02 eV per atom on average. Its competing phases and elements may have used any of our builds. Put on one zero, their energies agreed within 0.13 meV per atom in nine of ten, but about one magnetic run in fifty ended in another state."}, "notes": ["A learned potential took the relaxation's first steps, and DFT finished it. No distortion of lower symmetry was looked for, except any that an order of spins or orbitals brings, so the crystal may be unstable against one.", "The hull is built from a list of measured and predicted phases of these elements, in the same method. Most of those were relaxed by a learned potential and then loosely by DFT, which in a few left the potential's cell as it was.", "The energies of the metals with a U, and of O₂, F₂ and Cl₂, each have a shift that is fitted to measured formation enthalpies.", "A label such as Rb1 counts that element's sites, in the structure's order.", "The formation energy is relative to bcc Rb, fcc Ag, Cu's fitted energy and F₂'s fitted energy.", "Our list of phases has no other structure of this formula, so none was compared.", "Its gap is called direct or indirect in the zone of the magnetic cell, which is twice as large as the crystal's primitive cell and folds its bands.", "r²SCAN+U can choose the wrong magnetic order, or give one to a crystal that really has none.", "Where Cu is beyond divalent, the gap and the moments can be false: r²SCAN with a U gave both to LaCuO₃, whose films are paramagnetic metals (Wang et al., arXiv:2504.07369, 2025).", "With a U, an order of the d orbitals can distort a crystal far more than it really does."], "caution": "Some of these results are doubtful; see the notes after them.", "structure": {"cell": {"a": 5.847, "b": 5.929, "c": 7.289, "alpha": 88.79, "beta": 89.39, "gamma": 60.69}, "sites": [["Rb", "1a", 0, 0, 0], ["Rb", "2i", 0.3455, 0.3252, 0.6658], ["Ag", "1b", 0, 0, 0.5], ["Cu", "2i", 0.3203, 0.3412, 0.154], ["F", "1c", 0, 0.5, 0], ["F", "1d", 0.5, 0, 0], ["F", "1e", 0.5, 0.5, 0], ["F", "2i", 0.1492, 0.1892, 0.3189], ["F", "2i", 0.1489, 0.6774, 0.3251], ["F", "2i", 0.3916, 0.8006, 0.6883]], "relaxed_in": "r²SCAN+U (U = 3 eV on Cu)", "before_relaxation": {"source": "a calculated one from the Alexandria database", "space_group": "P-3m1", "cell": {"a": 5.972, "c": 7.351}, "sites": [["Rb", "1a", 0, 0, 0], ["Rb", "2d", "1/3", "2/3", 0.3367], ["Ag", "1b", 0, 0, 0.5], ["Cu", "2d", "1/3", "2/3", 0.8449], ["F", "3e", 0.5, 0, 0], ["F", "6i", 0.1767, 0.8233, 0.6847]]}}, "values": {"formation_energy_eV_per_atom": -2.276, "energy_above_hull_meV_per_atom": 21, "band_gap_eV": 0.71, "gap_is_direct": false, "least_direct_gap_eV": 0.8, "density_g_per_cm3": 4.99, "volume_Å3_per_atom": 14.68, "magnetic_order": "antiferromagnetic", "kind_of_order_is_decided_in_this_method": true, "net_moment_μB_per_formula_unit": 0.0, "dimensions_of_bonding": 3, "is_polar": false, "nearest_neighbours_Å": {"Cu–F": 1.87, "Ag–F": 2.12, "Rb–F": 2.87}, "neighbours": {"Rb1": "12 F at 2.87 to 3.03 Å [RbF₁₂ cuboctahedron]", "Rb2": "12 F at 2.90 to 3.07 Å [RbF₁₂ cuboctahedron]", "Ag": "6 F (2 at 2.12, 2 at 2.15 and 2 at 2.42 Å) [AgF₆ octahedron, uneven bonds, angles 86 to 94°]", "Cu": "6 F at 1.87 to 2.16 Å [CuF₆ octahedron, uneven bonds]", "F1, F2 and F3": "2 Cu at 1.98 to 2.11 Å (180° apart) and 4 Rb at 2.92 to 3.01 Å", "F4 and F5": "1 Cu at 2.02 to 2.16 Å, 1 Ag at 2.12 to 2.15 Å (Cu–F–Ag 175 to 177°) and 4 Rb at 2.87 to 3.07 Å", "F6": "1 Cu at 1.87 Å, 1 Ag at 2.42 Å (Cu–F–Ag 176°) and 4 Rb at 2.91 to 3.03 Å"}, "shortest_distances_of_other_pairs_Å": {"Rb–Ag": 3.55, "Rb–Cu": 3.56, "Cu–Cu": 3.96}, "lowest_mixture_of_other_formulas": [{"formula": "RbCuF3", "space_group": "I4/mcm", "share_of_atoms": 0.667, "formation_energy_eV_per_atom": -2.406, "structure_is_from": "the Materials Project"}, {"formula": "RbAgF3", "space_group": "I4/mcm", "share_of_atoms": 0.333, "formation_energy_eV_per_atom": -2.08, "structure_is_from": "the Materials Project"}], "energy_above_that_mixture_meV_per_atom": 21}, "notes_on_the_results": {"notes": ["The crystal's relaxation began in space group P-3m1 with 15 atoms in the primitive cell, and didn't keep that symmetry.", "Through its 6 F, Ag shares corners with 6 Cu. Through its 6 F, Cu shares corners with 3 Ag and 3 Cu (Cu–F–Cu 180°). That count leaves out Rb.", "Occupations of the d shells' natural orbitals, out of 1 for each spin, with U = 3 eV on Cu: Cu, majority 1.00 × 3, 0.99, 0.98 and minority 1.00 × 3, 0.96, 0.23.", "The electrons with a U may settle in several states, and this is the lowest that a search found in this cell. The orbitals with a U have less symmetry than the starting structure, and the atoms were free to follow.", "The crystal has moments on Ag, which has no U, and in our tests on such compounds the gap in r²SCAN+U was typically a third of HSE06's."]}, "run_times": {"relaxation_and_ground_state": ["The learned potential PET-MAD, first guess at the structure, which DFT may not use (15 atoms): 13 s on 4 vCPUs (Intel Xeon).", "r²SCAN+U single point (15 atoms, 4×4×4 k-mesh, spin-polarised): 40 s on 4 vCPUs (Intel Xeon).", "r²SCAN+U single point, 2 runs (spin-polarised, light settings): 45 s (15 atoms, 84 k-points) and 2.7 min (30 atoms, 42 k-points) on 16 vCPUs (Intel Xeon).", "r²SCAN+U search for the lowest filling of the orbitals, 4 runs (spin-polarised, light settings): from 27 s to 2.6 min (both of those: 15 atoms, 18 k-points) on 4 vCPUs, summing to 6.4 min.", "r²SCAN+U single point, 8 runs (15 atoms): from 10 s (84 k-points, light settings) to 32 s (4×4×4 k-mesh, spin-polarised) on 4 vCPUs, summing to 3.0 min.", "r²SCAN+U single point, 22 runs (spin-polarised): from 7 s (15 atoms, 84 k-points, light settings) to 33 s (15 atoms, 256 k-points) on 16 vCPUs (Intel Xeon), summing to 6.4 min.", "r²SCAN+U relaxation, 4 runs (spin-polarised): from 24 s to 55 s (both of those: 15 atoms, 90 k-points, 8 steps) on 16 vCPUs (Intel Xeon), summing to 3.0 min.", "r²SCAN+U single point with band energies, 2 runs (30 atoms, 90 k-points, spin-polarised): 69 s (bands at 67 k-points) and 83 s (bands at 186 k-points) on 16 vCPUs (Intel Xeon).", "Together these used 4.8 vCPU-hours."]}}